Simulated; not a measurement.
{"formula": "CaSnS3", "space_group": "R-3", "property": "phonon spectrum", "method": {"name": "harmonic phonons by finite displacements in r²SCAN", "program": "The DFT code for the forces and phonopy 4.13 for the interpolation, with our own scripts for the force constants and sums", "known_error": "In our tests of r²SCAN on insulators without moments, the highest optical frequency at Γ, without any longitudinal shift, was typically 1.3% from the measured one (91 crystals) and the entropy at 298 K 1.2% (62), with nine in ten within about 6 and 4%, but one soft polar mode was 30% too low."}, "notes": ["The force constants are from frozen waves at 4 distinct wavevectors, on a superlattice that is at least 13 Å across.", "The LO–TO splitting is from Born charges and ε∞ found by perturbation theory with r²SCAN.", "The optical frequencies at Γ are without the shift of the longitudinal modes.", "The sums over the modes are given whether or not the crystal survives to each temperature, and leave out anharmonicity and thermal expansion.", "An instability between the calculated wavevectors could be missed, as could a weak one to a uniform strain.", "The Debye temperature is that of a Debye spectrum with the same mean frequency, and can lie far from the usual one, which rests on the sound waves.", "The dispersion's lines are in the reciprocal axes of the conventional cell, and run from Γ up to the wave that doubles the primitive cell. A point with * is interpolated, which is least sure for the lowest branches, and can make a real mode imaginary. At ζ = 0 the longitudinal modes have their shift for that direction.", "Wavevectors q are in the reciprocal axes of the conventional cell.", "The values leave out spin–orbit coupling.", "The remaining notes are on the crystal's structure and ground state.", "The gap in r²SCAN is typically 20 to 30% too narrow, by our tests."], "structure": {"cell": {"a": 6.68, "c": 18.642}, "sites": [["Ca", "6c", 0, 0, 0.1431], ["Sn", "6c", 0, 0, 0.3421], ["S", "18f", 0.0166, 0.3812, 0.9214]], "relaxed_in": "r²SCAN", "starting_structure": "a calculated one from the Open Quantum Materials Database"}, "values": {"has_imaginary_modes": false, "highest_frequency_cm-1": 347, "optical_frequencies_at_gamma_cm-1": [86, 116, 126, 126, 130, 130, 143, 143, 148, 186, 186, 203, 203, 212, 213, 225, 225, 250, 250, 269, 279, 279, 289, 299, 329, 337, 337], "highest_longitudinal_frequency_at_gamma_cm-1": 347, "frequencies_at_zone_boundary_cm-1": {"q = (1/2, 0, 1/2)": [51, 63, 71, 87, 92, 97, 128, 131, 134, 142, 164, 172, 185, 191, 192, 196, 205, 205, 231, 244, 251, 269, 275, 276, 287, 298, 318, 333, 335, 339], "q = (0, 1/2, 1)": [58, 67, 79, 83, 93, 103, 104, 116, 126, 130, 169, 178, 182, 192, 197, 202, 208, 219, 230, 243, 258, 267, 275, 288, 289, 301, 301, 328, 331, 339], "q = (0, 0, 3/2)": [62, 62, 73, 83, 86, 86, 115, 150, 150, 157, 157, 181, 188, 188, 192, 192, 197, 206, 232, 232, 239, 239, 284, 286, 286, 298, 333, 333, 336, 343]}, "dispersion_cm-1": {"(ζ, 0, 0)": {"ζ = 0": [0, 0, 0, 86, 116, 126, 126, 130, 137, 143, 143, 148, 186, 196, 203, 203, 212, 213, 225, 225, 250, 269, 275, 279, 289, 299, 329, 337, 337, 340], "ζ = 3/4*": [50, 56, 73, 83, 91, 106, 116, 124, 141, 153, 167, 170, 182, 187, 196, 200, 207, 211, 231, 237, 243, 262, 278, 283, 290, 296, 315, 333, 335, 343], "ζ = 3/2": [58, 67, 79, 83, 93, 103, 104, 116, 126, 130, 169, 178, 182, 192, 197, 202, 208, 219, 230, 243, 258, 267, 275, 288, 289, 301, 301, 328, 331, 339]}, "(ζ, ζ, 0)": {"ζ = 0": [0, 0, 0, 86, 116, 126, 126, 130, 137, 143, 143, 148, 186, 196, 203, 203, 212, 213, 225, 225, 250, 269, 275, 279, 289, 299, 329, 337, 337, 340], "ζ = 1/3*": [65, 71, 74, 75, 88, 93, 112, 120, 132, 149, 161, 177, 188, 195, 196, 199, 200, 213, 231, 250, 252, 264, 276, 279, 289, 297, 310, 330, 335, 338], "ζ = 1/2": [58, 67, 79, 83, 93, 103, 104, 116, 126, 130, 169, 178, 182, 192, 197, 202, 208, 219, 230, 243, 258, 267, 275, 288, 289, 301, 301, 328, 331, 339]}, "(0, 0, ζ)": {"ζ = 0": [0, 0, 0, 86, 116, 126, 126, 130, 130, 143, 143, 166, 186, 186, 203, 203, 212, 224, 225, 225, 250, 250, 279, 279, 289, 295, 329, 337, 337, 347], "ζ = 3/4*": [39, 39, 62, 85, 106, 106, 106, 136, 136, 156, 156, 177, 185, 185, 199, 199, 200, 218, 226, 226, 247, 247, 282, 282, 286, 297, 333, 335, 335, 345], "ζ = 3/2": [62, 62, 73, 83, 86, 86, 115, 150, 150, 157, 157, 181, 188, 188, 192, 192, 197, 206, 232, 232, 239, 239, 284, 286, 286, 298, 333, 333, 336, 343]}}, "density_of_states": {"bin_width_cm-1": 20, "percent_of_modes": [0, 1, 4, 6, 7, 6, 7, 5, 5, 11, 9, 4, 6, 7, 9, 3, 9, 2]}, "mean_frequency_cm-1": 198, "mean_frequency_by_element_cm-1": {"Ca": 175, "Sn": 134, "S": 228}, "debye_temperature_of_the_mean_frequency_K": 381, "widest_gap_cm-1": 0, "zero_point_energy_meV_per_atom": 36.9, "vibrational_free_energy_meV_per_atom": {"50 K": 36, "100 K": 33, "200 K": 17, "298 K": -9, "600 K": -132, "1000 K": -355}, "vibrational_entropy_J_per_K_mol_atoms": {"50 K": 2.8, "100 K": 9.3, "200 K": 21.4, "298 K": 30.2, "600 K": 46.8, "1000 K": 59.4}, "isochoric_heat_capacity_J_per_K_mol_atoms": {"50 K": 5.6, "100 K": 13.6, "200 K": 20.7, "298 K": 22.9, "600 K": 24.4, "1000 K": 24.7}, "isochoric_specific_heat_at_298_K_J_per_g_K": 0.448, "mean_on_site_force_constant_N_per_m": {"Ca": 82, "Sn": 165, "S": 111}, "rms_displacement_along_one_axis_at_298_K_Å": {"Ca": 0.108, "Sn": 0.093, "S": 0.104}, "rms_displacement_along_one_axis_at_0_K_Å": {"Ca": 0.054, "Sn": 0.038, "S": 0.054}, "rms_displacement_by_axis_at_298_K_Å": {"Ca": {"c": 0.112, "perpendicular to c": 0.106}, "Sn": {"c": 0.1, "perpendicular to c": 0.089}, "S": {"c": 0.106, "perpendicular to c": 0.103}}}, "ground_state": {"method": "r²SCAN", "program": "dft", "energy_above_hull_meV_per_atom": 66, "magnetic_order": "none"}, "notes_on_the_results": {"notes": ["The zone's boundary is listed only where a wave doubles the cell. The softest mode there has 46% of its kinetic energy on Sn, 42% on S and 12% on Ca, and moves the atoms mostly perpendicular to c. S moves furthest.", "The spectrum has no gap wider than 6 cm⁻¹."]}, "run_times": {"this_property": ["r²SCAN single point, 11 runs (10 atoms, 128 k-points): 24 to 65 s each on 4 vCPUs (Intel Xeon), summing to 9.6 min.", "r²SCAN single point, 37 runs (20 atoms, 64 k-points): 8 to 42 s each on 16 vCPUs, summing to 12 min.", "r²SCAN DFPT permittivity and Born charges with their ground state (10 atoms, 4×4×4 k-mesh, further k-points of its own for the field's response): 12 s on 16 vCPUs (Intel Xeon).", "phonopy, phonon spectrum and thermal properties from given force constants (10 atoms): 4 s on 4 vCPUs (Intel Xeon).", "phonopy, phonon density of states from given force constants (10 atoms): 3 s on 4 vCPUs (Intel Xeon).", "phonopy, phonon dispersion from given force constants (10 atoms): 1 s on 4 vCPUs (Intel Xeon).", "Together these used 4.0 vCPU-hours."]}}